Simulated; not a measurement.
{"formula": "Cd2AuPuO6", "space_group": "C2/m", "property": "relaxed structure and formation energy", "method": {"name": "r²SCAN", "program": "dft", "known_error": "On compounds of Pa to Cm in our tests, with or without rVV10, it missed over 50 measured formation enthalpies by 0.07 to 0.08 eV per atom and 147 volumes by 2.2% on average."}, "notes": ["A learned potential took the relaxation's first steps, and DFT finished it. No distortion of lower symmetry was looked for, except any that an order of spins or orbitals brings, so the crystal may be unstable against one.", "The values with spin–orbit coupling rest on a further run, with no atom moved and the spins started along c. All the others leave it out. With Pa to Cm we haven't tested the coupling's effect on the formation energy against measurement, and it can differ much between functionals and between programs.", "The hull is built from a list of measured and predicted phases of these elements, in the same method. Most of those were relaxed by a learned potential and then loosely by DFT, which in a few left the potential's cell as it was.", "In our tests the cohesive energies of 22 transition metals missed by 0.4 eV per atom on average, and a compound carries its elements' errors in proportion.", "In our tests the cohesive energies of Th to Cm missed by up to 1 eV per atom.", "The density takes Pu's mass number as 244.", "A label such as O1 counts that element's sites, in the structure's order.", "The formation energy is relative to hcp Cd, fcc Au, distorted δ-Pu (not its usual form, antiferromagnetic in r²SCAN, unlike the real metal) and O₂ molecules.", "Our list of phases has no other structure of this formula, so none was compared.", "A partly filled 5f shell has several states in r²SCAN, and a calculation can end in one that is up to 0.1 eV per atom above the lowest, with another gap and another ranking of the magnetic orders.", "The moments on plutonium are the spins alone, without the orbital moment, which opposes the spin and is usually as large or larger. The real moments on plutonium, and their order, may be quite different, or they may vanish.", "Plutonium has no stable isotope, so this crystal is radioactive.", "r²SCAN can choose the wrong magnetic order, or give one to a crystal that really has none."], "caution": "Some of these results are doubtful; see the notes after them.", "structure": {"cell": {"a": 10.842, "b": 5.662, "c": 5.324, "beta": 114.98}, "sites": [["Cd", "4i", 0.2558, 0, 0.8276], ["Au", "2a", 0, 0, 0], ["Pu", "2d", 0, 0.5, 0.5], ["O", "4i", 0.3255, 0, 0.4982], ["O", "8j", 0.0947, 0.236, 0.8651]], "relaxed_in": "r²SCAN", "before_relaxation": {"source": "a calculated one from the Alexandria database", "space_group": "C2/m", "cell": {"a": 11.019, "b": 5.748, "c": 5.364, "beta": 115.2}, "sites": [["Cd", "4i", 0.2556, 0, 0.8273], ["Au", "2a", 0, 0, 0], ["Pu", "2d", 0, 0.5, 0.5], ["O", "4i", 0.3266, 0, 0.5025], ["O", "8j", 0.0931, 0.2361, 0.8575]]}}, "values": {"formation_energy_eV_per_atom": -1.636, "energy_above_hull_meV_per_atom": 23, "cohesive_energy_eV_per_atom": 4.22, "band_gap_eV": 1.1, "gap_is_direct": false, "least_direct_gap_eV": 1.22, "density_g_per_cm3": 8.54, "volume_Å3_per_atom": 14.81, "magnetic_order": "ferromagnetic", "kind_of_order_is_decided_in_this_method": false, "net_moment_μB_per_formula_unit": 3.0, "formation_energy_with_spin_orbit_eV_per_atom": -1.672, "band_gap_with_spin_orbit_eV": 1.08, "dimensions_of_bonding": 3, "is_polar": false, "nearest_neighbours_Å": {"Pu–O": 1.89, "Au–O": 1.99, "Cd–O": 2.18}, "neighbours": {"Cd": "5 O (1 at 2.18, 2 at 2.27 and 2 at 2.30 Å) [distorted CdO₅ square pyramid]", "Au": "4 O at 1.99 Å [AuO₄ square, angles 84 to 96°]", "Pu": "6 O (2 at 1.89 and 4 at 2.32 Å, the nearest two 180° apart) [PuO₆ octahedron, uneven bonds, angles 80 to 100°]", "O1": "1 Pu at 1.89 Å and 1 Cd at 2.18 Å", "O2": "1 Au at 1.99 Å, 2 Cd at 2.27 and 2.30 Å and 1 Pu at 2.32 Å"}, "shortest_distances_of_other_pairs_Å": {"Cd–Au": 3.27, "Cd–Cd": 3.4, "Cd–Pu": 3.44, "Au–Pu": 3.89}, "lowest_mixture_of_other_formulas": [{"formula": "CdAu2O4", "space_group": "I4_1/a", "share_of_atoms": 0.35, "formation_energy_eV_per_atom": -0.587, "structure_is_by_analogy": true}, {"formula": "CdPuO4", "space_group": "Cmmm", "share_of_atoms": 0.3, "formation_energy_eV_per_atom": -2.216, "structure_is_by_analogy": true}, {"formula": "CdO", "space_group": "Fm-3m", "share_of_atoms": 0.2, "formation_energy_eV_per_atom": -1.257, "structure_is_from": "the Materials Project"}, {"formula": "PuO2", "space_group": "Fm-3m", "share_of_atoms": 0.15, "formation_energy_eV_per_atom": -3.581, "structure_is_from": "the Materials Project"}], "energy_above_that_mixture_meV_per_atom": 23}, "notes_on_the_results": {"notes": ["Through its 5 O, Cd shares edges with 2 Cd, 1 Au and 1 Pu, and corners with 2 Au and 3 Pu. Through its 4 O, Au shares edges with 2 Cd, and corners with 4 Cd and 4 Pu. Through its 6 O, Pu shares edges with 2 Cd, and corners with 6 Cd and 4 Au.", "The magnetic order is undecided, since the lowest states are too close to rank with confidence.", "The gap depends on the order: in r²SCAN and on the same k-points, another state, with opposed spins and no net moment, has a gap that is 0.23 eV wider.", "The band gap is indirect, from the zone-boundary point k = (1, 0, −0.5) to the zone-boundary point k = (0, 0, 0.5). Both edges of the gap belong to the majority spin. The least direct gap within one spin lies at the zone-boundary point k = (0, 0, 0.5). r²SCAN puts the filled 5f levels of plutonium too high and the empty ones too low, so the real gap may be much wider than r²SCAN's, as it was by 1.5 to 2 eV in our tests of three dioxides. Here k is in the reciprocal axes of the conventional cell."]}, "run_times": {"relaxation_and_ground_state": ["The learned potential PET-OMat, first guess at the structure, which DFT may not use (10 atoms): 12 s on 4 vCPUs (AMD EPYC).", "r²SCAN single point, 11 runs: from 13 s (10 atoms, 48 k-points, light settings) to 97 s (20 atoms, 24 k-points, spin-polarised, light settings) on 4 vCPUs (Intel Xeon), summing to 8.1 min.", "r²SCAN single point, 12 runs (spin-polarised): from 13 s (10 atoms, 72 k-points) to 5.8 min (40 atoms, 96 k-points) on 16 vCPUs, summing to 17 min.", "r²SCAN relaxation (10 atoms, 72 k-points, spin-polarised, 7 steps): 53 s on 16 vCPUs (Intel Xeon).", "r²SCAN single point with band energies, 2 runs (10 atoms, 384 k-points, spin-polarised): 38 s (bands at 112 k-points) and 44 s (bands at 10 k-points) on 16 vCPUs (Intel Xeon).", "r²SCAN single point with band energies (10 atoms, 48 k-points, bands at 14 k-points, spin-polarised): 36 s on 4 vCPUs (Intel Xeon).", "r²SCAN+SOC single point with band energies (10 atoms, 48 k-points, bands at 14 k-points): 53 s on 16 vCPUs (Intel Xeon).", "Together these used 5.9 vCPU-hours."]}}